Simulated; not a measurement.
{"formula": "TlBiTe2", "space_group": "R-3m", "property": "relaxed structure and ground state", "method": {"name": "PBE", "program": "dft", "in_general": "The crystal is relaxed with density functional theory in a plane-wave PAW code, using PBE, a GGA functional, with spin. DFT starts from a learned potential's guess (PET-MAD or PET-OMat) where that lies near the starting structure, and from the starting structure too where the guess goes far. A few collinear magnetic orders are tried wherever a moment survives, and the relaxation keeps the starting symmetry unless such an order lowers it. All this is at 0 K, for perfectly ordered crystals, without zero-point energy, spin–orbit coupling, a Hubbard U or long-range dispersion forces.", "caveats": ["Spin–orbit coupling, which is left out, may narrow or close this gap. In our tests on 266 insulators with bismuth, pooled over methods from PBE and r²SCAN to hybrids and G₀W₀, it took 0.45 eV off the gap in the median, and up to 1.7."]}, "values": {"volume_Å3_per_atom": 36.31, "density_g_per_cm3": 7.64, "formation_energy_eV_per_atom": -0.313, "band_gap_eV": 0.41, "least_direct_gap_eV": 0.46, "magnetic_order": "none"}, "structure": {"cell": {"a": 4.584, "c": 23.939}, "sites": [["Tl", "3a", 0, 0, 0], ["Bi", "3b", 0, 0, 0.5], ["Te", "6c", 0, 0, 0.2406]], "relaxed_in": "PBE", "starting_structure": "a calculated one from the Materials Project", "before_relaxation": {"space_group": "R-3m", "cell": {"a": 4.553, "c": 23.891}, "sites": [["Tl", "3a", 0, 0, 0], ["Bi", "3b", 0, 0, 0.5], ["Te", "6c", 0, 0, 0.2407]]}}, "measured": ["Measured at an unlisted temperature: a = 4.527 Å and c = 23.118 Å (Hockings and White, Acta Crystallographica 14, 328, 1961; COD 2310403). The relaxed volume is 6.2% larger. Only the cell is compared, since that entry's coordinates are uncertain."], "notes_on_the_results": {"notes": ["Relaxed TlBiTe₂: space group R-3m, 4 atoms in the primitive cell, 36.31 Å³ per atom, 7.64 g/cm³", "Neighbours: Tl has 6 Te at 3.45 Å [TlTe₆ octahedron, angles 83 to 97°]. Bi has 6 Te at 3.18 Å [BiTe₆ octahedron]. Te has 3 Bi at 3.18 Å and 3 Tl at 3.45 Å.", "Formation energy: −0.313 eV per atom, from hcp Tl (space group P6_3/mmc), rhombohedral Bi (space group R-3m) and trigonal Te (space group P3_121).", "Magnetism: no moments survive from a start with parallel spins.", "Band gap (PBE): 0.41 eV, indirect, from a point near k = (0.13, 0, 1.14) to Γ. The least direct gap is 0.46 eV, at Γ. Spin–orbit coupling, which is left out, may narrow or close this gap. In our tests on 266 insulators with bismuth, pooled over methods from PBE and r²SCAN to hybrids and G₀W₀, it took 0.45 eV off the gap in the median, and up to 1.7. Here k is in the reciprocal axes of the conventional cell."]}, "run_times": {"this_calculation": ["PBE single point (4 atoms, 64 k-points, spin-polarised): 8 s on 4 vCPUs (AMD EPYC).", "PBE relaxation, 2 runs (4 atoms): 17 s (196 k-points, 6 steps) and 17 s (256 k-points, 4 steps) on 4 vCPUs (AMD EPYC).", "PBE single point with band energies, 4 runs (4 atoms, 196 k-points): from 5 s (bands at 11 k-points) to 13 s (bands at 99 k-points) on 4 vCPUs (AMD EPYC), summing to 34 s.", "Together these used 5.1 vCPU-minutes."]}}